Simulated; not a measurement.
{"formula": "ZrZn2", "space_group": "Fd-3m", "property": "Bader charges", "method": {"name": "r²SCAN, with Bader's analysis of the density", "program": "our DFT code", "known_error": "In our tests on over 100 crystals, our DFT code's and VASP's mean charges of an element differed by 0.01 e in the median, and by about 0.3 e at most, in perchlorates, where our DFT code's match a calculation with all the electrons."}, "notes": ["A Bader charge is not an oxidation state: in a salt it's usually smaller, and in an alloy it also counts how the atoms share the space.", "Our own script averages the atoms' charges, and gives any maximum of the density on a bond between two like atoms of a non-metal or metalloid to those atoms.", "Electrons between the atoms, as in an electride, count as an atom's unless the density has a maximum there.", "The remaining notes are on the crystal's structure and ground state.", "r²SCAN can give a metal moments that are too large, or that the real one lacks, and can choose the wrong order."], "values": {"mean_charges_e": {"Zr": 1.11, "Zn": -0.56}, "mean_basin_volumes_Å3": {"Zr": 16.9, "Zn": 16.4}}, "structure": {"origin_choice": 2, "cell": {"a": 7.354}, "sites": [["Zr", "8a", 0.125, 0.125, 0.125], ["Zn", "16d", 0.5, 0.5, 0.5]], "relaxed_in": "r²SCAN", "starting_structure": "a measured one from the Crystallography Open Database"}, "ground_state": {"method": "r²SCAN", "program": "our DFT code", "energy_above_hull_meV_per_atom": 0, "magnetic_order": "ferromagnetic"}, "notes_on_the_results": {"notes": ["The remaining notes are on the crystal's structure and ground state.", "Only estimates put some other structures of this formula higher, so one may still be lower. They rest partly on stored DFT results in our DFT code's r²SCAN and VASP's r²SCAN, shifted by a fit to the scale of our DFT code's r²SCAN, and partly on a structure that a learned potential relaxed, and DFT didn't."]}, "run_times": {"this_property": ["Our DFT code, r²SCAN single point with Bader charges (6 atoms, 1,024 k-points, spin-polarised): 20 s on 4 vCPUs (AMD EPYC)."]}}